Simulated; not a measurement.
{"series": "the step X–H → bare X + H in a nearby bond, in a cell of charge +1 (X is the site's own atom), at the dangling bonds in a stack of SiO₂ on the polar faces of 4H-SiC", "what_changes": "the site", "about": "These values are gathered from the members' own records, and the series may have further members that aren't given here. A pair of members is compared in the methods that have both. The methods disagree on it if two put it in opposite orders, each by more than any stated margin, and it's otherwise too close to tell if one is within that margin. Signs are counted likewise. A percentage is null where the mean size is within the margin. Agreement between methods doesn't show that they're right.", "quantities": [{"quantity": "the reverse barrier, in eV", "methods_and_checks": ["Plane-wave PAW DFT, with waves that fade out about a cutoff of 510 eV and end at 561, the one k-point (¼, ¼, ¼) and 0.01 eV of Gaussian smearing. A learned potential proposed each route, and r²SCAN and HSE06 each relaxed its ends and its elastic band, unless a member's note says otherwise. The other hybrids are single points on HSE06's path, and the other functionals on r²SCAN's. Each member has its own lowest route, so the partner atoms can differ, as well as what the series changes. A route has a start and an end. Each is this route's own local minimum, with the reactants or the products side by side, and their lowest form can lie well under it. Against 10 measured activation energies of H₂'s reaction with dangling bonds and of the H's loss, with zero-point terms, HSE06 was 0.35 eV off on average (16% of their size). That missed our marks, but beat predicting no change between like cases. The others' mean misses were: HISS 0.36 eV (17%), r²SCAN 0.39 eV (18%). At the Si and Ge of a channel, its barriers counted from H₂ in the gas were on average 0.33 eV too low (21%), and its energies to free an H atom 0.48 eV too high (18%). Some of the measured barriers count from H₂ dissolved in the oxide, which could move that first error by 0.1 eV (6%) either way. Those are all in Si, SiGe, SiC or SiO₂, and no other material's, passivant's or step's energy was checked. For SiO₂ on the polar faces of 4H-SiC, the HSE06 barrier for holes from 4H-SiC into amorphous SiO₂, at its (0001) face, is 0.64 eV (23%) under the median of 4 laboratories' measurements, which span 1.1 eV. For SiO₂ on the polar faces of 4H-SiC, the HSE06 barrier for electrons from the valence edge of 4H-SiC into amorphous SiO₂, at its (0001) face, is 0.72 eV (12%) under one laboratory's measurement."], "members": [{"member": "a dangling bond on C, backed by three Si, at H184, 0.8 Å into the 4H-SiC from interface 2, the C face, (000-1), of 4H-SiC under SiO₂", "note": "In r²SCAN another route's end, with the products placed otherwise, lies 0.16 eV under this one's, so the barrier from there is that much higher.", "HSE06": 0.64, "HISS": 0.79, "r²SCAN": 0.58}, {"member": "a dangling bond on C, backed by three Si, at H185, 0.8 Å into the 4H-SiC from interface 2, the C face, (000-1), of 4H-SiC under SiO₂", "HSE06": 0.82, "HISS": 1.02, "r²SCAN": 0.77}, {"member": "a dangling bond on C, backed by three Si, at H187, 0.8 Å into the 4H-SiC from interface 2, the C face, (000-1), of 4H-SiC under SiO₂", "note": "In HSE06 and r²SCAN H283 ends on C13 alone, and not midway in a bond.", "HSE06": 1.03, "HISS": 1.22, "r²SCAN": 0.94}, {"member": "a dangling bond on Si, backed by three C, at H183, 0.8 Å into the 4H-SiC from interface 1, the Si face, (0001), of 4H-SiC under SiO₂", "note": "In HSE06 and r²SCAN the program warned that an end may lie above its minimum, which would make the barrier from it too low.", "HSE06": 0.05, "HISS": 0.03, "r²SCAN": 0.04}], "agreement": {"margin": 0.05, "all methods": {"on_each_member's_sign": {"agree": 3, "disagree": 0, "too_close_to_tell": 1}, "on_each_pair's_order": {"agree": 6, "disagree": 0}}, "HISS against HSE06": {"on_each_member's_sign": {"agree": 3, "disagree": 0, "too_close_to_tell": 1}, "on_each_pair's_order": {"agree": 6, "disagree": 0}, "mean_difference": 0.13, "mean_absolute_difference_as_percent_of_the_mean_size": 22.0, "mean_absolute_difference_in_changes_between_members_as_percent_of_their_mean_size": 22.4}, "r²SCAN against HSE06": {"on_each_member's_sign": {"agree": 3, "disagree": 0, "too_close_to_tell": 1}, "on_each_pair's_order": {"agree": 6, "disagree": 0}, "mean_difference": -0.0525, "mean_absolute_difference_as_percent_of_the_mean_size": 8.3, "mean_absolute_difference_in_changes_between_members_as_percent_of_their_mean_size": 8.0}}}, {"quantity": "the top's height over the separated reactants, with the site neutral, any molecule in the gas and any carrier at the band edge of 4H-SiC, in eV", "methods_and_checks": ["Plane-wave PAW DFT, with waves that fade out about a cutoff of 510 eV and end at 561, the one k-point (¼, ¼, ¼) and 0.01 eV of Gaussian smearing. A learned potential proposed each route, and r²SCAN and HSE06 each relaxed its ends and its elastic band, unless a member's note says otherwise. The other hybrids are single points on HSE06's path, and the other functionals on r²SCAN's. Each member has its own lowest route, so the partner atoms can differ, as well as what the series changes. A route has a start and an end. Each is this route's own local minimum, with the reactants or the products side by side, and their lowest form can lie well under it. Against 10 measured activation energies of H₂'s reaction with dangling bonds and of the H's loss, with zero-point terms, HSE06 was 0.35 eV off on average (16% of their size). That missed our marks, but beat predicting no change between like cases. The others' mean misses were: HISS 0.36 eV (17%), r²SCAN 0.39 eV (18%). At the Si and Ge of a channel, its barriers counted from H₂ in the gas were on average 0.33 eV too low (21%), and its energies to free an H atom 0.48 eV too high (18%). Some of the measured barriers count from H₂ dissolved in the oxide, which could move that first error by 0.1 eV (6%) either way. Those are all in Si, SiGe, SiC or SiO₂, and no other material's, passivant's or step's energy was checked. For SiO₂ on the polar faces of 4H-SiC, the HSE06 barrier for holes from 4H-SiC into amorphous SiO₂, at its (0001) face, is 0.64 eV (23%) under the median of 4 laboratories' measurements, which span 1.1 eV. For SiO₂ on the polar faces of 4H-SiC, the HSE06 barrier for electrons from the valence edge of 4H-SiC into amorphous SiO₂, at its (0001) face, is 0.72 eV (12%) under one laboratory's measurement."], "members": [{"member": "a dangling bond on C, backed by three Si, at H184, 0.8 Å into the 4H-SiC from interface 2, the C face, (000-1), of 4H-SiC under SiO₂", "note": "In r²SCAN another route's end, with the products placed otherwise, lies 0.16 eV under this one's, so the barrier from there is that much higher.", "HSE06": 3.08, "HISS": 3.01, "r²SCAN": 3.34}, {"member": "a dangling bond on C, backed by three Si, at H185, 0.8 Å into the 4H-SiC from interface 2, the C face, (000-1), of 4H-SiC under SiO₂", "HSE06": 3.18, "HISS": 3.15, "r²SCAN": 3.42}, {"member": "a dangling bond on C, backed by three Si, at H187, 0.8 Å into the 4H-SiC from interface 2, the C face, (000-1), of 4H-SiC under SiO₂", "note": "In HSE06 and r²SCAN H283 ends on C13 alone, and not midway in a bond.", "HSE06": 3.19, "HISS": 3.15, "r²SCAN": 3.41}, {"member": "a dangling bond on Si, backed by three C, at H183, 0.8 Å into the 4H-SiC from interface 1, the Si face, (0001), of 4H-SiC under SiO₂", "note": "In HSE06 and r²SCAN the program warned that an end may lie above its minimum, which would make the barrier from it too low."}]}]}